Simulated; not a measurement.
{"formula": "ZnGaAsS", "space_group": "R3m", "property": "point defect", "of": {"defect": "Si on Ga's site"}, "method": {"name": "HSE06 supercell at one k-point, with the atoms held where r²SCAN left them after a search in PBEsol, and corrected for its size", "program": "VASP 6.6.1, with our DFT code for the band gap and the permittivities, and pydefect 0.10.1 for the correction"}, "notes": ["Charges from +1 to −1 were calculated, in a supercell of 48 atoms whose images lie 10.4 Å apart. There, at one mean-value k-point, away from Γ, VASP relaxed twelve defect structures with PBEsol, and then, with r²SCAN, the best at each charge that the defect held. A relaxation stops, often at its first step in the second functional, once it is predicted to gain under 4 meV more in the first or 8 meV in the second, and that gain is counted. One that runs out of steps may have up to 50 meV left. The size correction (after Kumagai and Oba) uses a static permittivity of 10.7 to 11.1 by axis.", "Only the nearest neighbours are listed, so longer bonds may be left out.", "A shallow level's depth isn't the hybrid's own, since the model takes its mass and permittivity from the study in r²SCAN.", "The remaining notes are on the crystal's structure and ground state.", "The gap in r²SCAN is typically 20 to 30% too narrow, by our tests."], "structure": {"cell": {"a": 3.922, "c": 19.163}, "sites": [["Zn", "3a", 0, 0, 0], ["Ga", "3a", 0, 0, 0.4974], ["As", "3a", 0, 0, 0.8732], ["S", "3a", 0, 0, 0.3748]], "relaxed_in": "r²SCAN", "starting_structure": "a calculated one, made by putting other elements into a structure from the Materials Project or the Crystallography Open Database and relaxing it with the learned potential PET-OMat"}, "values": {"host_band_gap_eV": 1.92, "stable_charges": [1, 0], "transition_levels": [{"charges": "+1/0", "above_valence_band_eV": 1.9, "below_conduction_band_eV": 0.02, "kind": "shallow donor"}]}, "ground_state": {"method": "r²SCAN", "program": "our DFT code", "energy_above_hull_meV_per_atom": 40, "magnetic_order": "none"}, "notes_on_the_results": {"notes": ["VASP then ran HSE06 on three of the defect's structures and on the perfect cell, with the atoms held. Those are the states that were stable in r²SCAN or might become so, and the hybrid hasn't tested any other charge. The valence-band top is the perfect cell's highest level, moved by r²SCAN's step from its k-point to the true top, and the gap of 1.9 eV is HSE06's by our DFT code.", "As the Fermi level rises through the gap, the defect's charge goes from +1 to 0. (+1/0) is shallow: no deeper state of its electron was found, and a hydrogen-like model with a calculated band mass of 0.15 free-electron masses binds it by roughly 0.016 eV. No negative state was found to be stable in the gap (though the crossing (+1/−1) lies only 0.19 eV inside the conduction band).", "Counting from the valence-band top, the study from r²SCAN's energies, in the same gap, has (+1/0) shallow, about 0.016 eV from the conduction-band bottom by a hydrogen-like model.", "At a charge of +1, it has 1 S at 2.21 Å and 3 As at 2.35 Å, where Ga had 1 S at 2.35 Å and 3 As at 2.41 Å."], "on_the_method": {"known_error": "Twenty donors' levels were 0.13 eV from measured ones on average, but the eight deeper than 0.1 eV were 0.3 off and the worst 1.2."}}, "run_times": {"this_property": ["Our DFT code, r²SCAN single point (4 atoms, 108 k-points): 7 s on 4 vCPUs (Intel Xeon).", "Our DFT code, HSE06 single point with band energies (4 atoms, 196 k-points, bands at 1 k-point): 32 s on 16 vCPUs (AMD EPYC).", "Our DFT code, r²SCAN single point with band energies (4 atoms, 256 k-points, bands at 4 k-points): 6 s on 4 vCPUs (AMD EPYC).", "Our DFT code, r²SCAN DFPT Γ-point phonons, permittivity and Born charges with their ground state (4 atoms, 256 k-points, 864-point k-mesh for the density and further k-points of its own for the field's response): 91 s on 4 vCPUs (AMD EPYC).", "pydefect, finite-size charge corrections, 16 runs: 2 to 3 s each on 4 vCPUs, summing to 36 s.", "Its runs, timed or not, include those on the perfect crystal, and the semilocal search for the defect's structures."]}}